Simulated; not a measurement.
{"formula": "In3SiF7", "space_group": "Cm", "property": "surface energy and band edges", "of": {"face": "(1 1 -1)", "terminations": ["In, with In at 1.36 Å and 2 F at 1.48 Å beneath it as cut", "F, with InF at 0.42 Å beneath it as cut"]}, "method": {"name": "r²SCAN+rVV10 on a slab", "program": "dft"}, "notes": ["The slab's two sides differ, so its energy and stress are their means, and any pair of numbers is in the order of the terminations.", "The slab is bare and stoichiometric. A learned potential (PET-OMat) chose its cut.", "The remaining notes are on the crystal's structure and ground state.", "The gap of a halide in r²SCAN+rVV10 is typically 25 to 35% too narrow, by our tests."], "caution": "Some of these results are doubtful; see the notes after them.", "values": {"mean_surface_energy_J_per_m2": null, "ionisation_energy_eV": null, "electron_affinity_eV": null}, "structure": {"cell": {"a": 7.763, "b": 7.684, "c": 6.874, "beta": 116.73}, "sites": [["In", "2a", 0, 0, 0], ["In", "4b", 0.0281, 0.2422, 0.5516], ["Si", "2a", 0.5291, 0, 0.1073], ["F", "2a", 0.0543, 0, 0.3566], ["F", "2a", 0.3946, 0, 0.2496], ["F", "2a", 0.6687, 0, 0.9796], ["F", "4b", 0.1719, 0.3427, 0.2835], ["F", "4b", 0.3864, 0.1563, 0.9444]], "relaxed_in": "r²SCAN+rVV10", "starting_structure": "a calculated one from the Alexandria database", "slab": {"atoms": 55, "thickness_A": 24.1, "surface_cell": {"a": 5.46, "b": 7.29, "gamma": 107.1}}}, "ground_state": {"method": "r²SCAN+rVV10", "program": "dft", "energy_above_hull_meV_per_atom": 32, "magnetic_order": "none"}, "notes_on_the_results": {"notes": ["As cut, the slab seems to have an electric field inside, from a polar cut or from charge that passes between its sides, and it wasn't relaxed. Another termination of this face needn't have one. Such a field tilts a slab's levels, and makes its energy depend on its thickness. So its figures are unreliable, and none is given as a value.", "The cut breaks 2.6 In–F (2.66 Å) bonds per nm², besides 7.9 In–F (2.72 to 2.76 Å) contacts, for the two new faces together."], "on_the_method": {"known_error": "None applies, since it gives no value."}}, "run_times": {"this_property": ["The learned potential PET-OMat, first guess at the structure, which DFT may not use (11 atoms): 10 s on 4 vCPUs (AMD EPYC).", "The learned potential PET-OMat, screening and relaxations of candidate slabs, 5 runs (at most 128 atoms): from 1.7 min (1 face) to 8.2 min (12 faces) on 16 vCPUs (AMD EPYC), summing to 17 min.", "r²SCAN+rVV10 single point, 18 runs: from 7 s (22 atoms, 30 k-points) to 4.3 min (55 atoms, 80 k-points, cell with vacuum) on 16 vCPUs (AMD EPYC), summing to 15 min.", "r²SCAN+rVV10 single point, 6 runs: from 10 s (11 atoms, 60 k-points) to 25 s (22 atoms, 40 k-points) on 4 vCPUs (AMD EPYC), summing to 82 s.", "r²SCAN+rVV10 relaxation in a fixed cell, 2 runs (6 k-points, cell with vacuum, 14 steps): 51 s (44 atoms) and 1.7 min (66 atoms) on 16 vCPUs (AMD EPYC).", "r²SCAN+rVV10 single point with band energies (66 atoms, 8 k-points, bands at 22 k-points, cell with vacuum): 76 s on 16 vCPUs (AMD EPYC).", "r²SCAN+rVV10 single point with band energies, 2 runs (11 atoms, 45 k-points, bands at 1 k-point): 6 to 7 s each on 4 vCPUs (AMD EPYC).", "HSE06 single point with band energies (11 atoms, 45 k-points, bands at 6 k-points): 23 s on 16 vCPUs (AMD EPYC).", "Together these used 9.9 vCPU-hours.", "These runs were for 10 cuts of its faces together."]}}